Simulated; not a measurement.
{"material": "amorphous SiO₂/largely crystalline HfO₂ with an oxide layer of 75% Dy and 25% Y", "family": "dipole layers between amorphous silica and largely crystalline hafnia", "design": {"dopant": "Y", "codopant": "Dy", "share": 75}, "added_cations_1e14_per_cm2": {"Dy": 5.44, "Y": 1.81}, "method": "Learned potentials made this structure. NEP89 quenched the two films, and PET-MAD relaxed them, and then, with every mass set to 25 u, melted the middle of the stack at 5000 K, held it at 3200 K for 4.5 ps, cooled it to 1400 K in 9 ps and then to 100 K, and relaxed it. r²SCAN in our DFT code at 500 eV (PAW, Γ point, dipole correction) then relaxed it for up to 12 steps, towards 0.12 eV/Å. Atoms tagged 0 stayed where the potentials put them, and those tagged 2 moved as one body. The undoped stacks' and crystalline oxides' values were calculated beforehand in our DFT code, with the same PAW files. A threshold shift is the vacuum step of a blank, which is the same stack with a layer of HfO₂, less this stack's. The learned potential is poor for open 4f shells, so it melted Y in place of Dy, and only the DFT relaxation tells the two apart. There Dy is trivalent, with its 4f electrons held in the core, so their levels are left out of the gap.", "check_against_measurements": "This method missed its check: for six elements, differences between mean shifts were 0.32 V off, where 0.25 was allowed and predicting no change gives 0.44. That supports a large change's direction, and not its size. The other quantities are unchecked. Measured with Dy alone, in other stacks: about −0.25 V from a 1 nm cap, of which an unknown share reached the interface (Van Elshocht et al., Journal of Vacuum Science and Technology B 27, 209, 2009). Measured with Y alone, in other stacks: −0.14 V for 0.1 nm of its oxide, and −0.22 V for 0.7 nm (Zheng et al., IEEE Transactions on Electron Devices, 2022).", "limits": "There is no silicon channel, gate metal or fixed charge, and the layer was put at the interface by hand. The potentials have no explicit long-range electrostatics. PET-MAD's energies favour large dipoles more than r²SCAN's do, so it probably exaggerates differences between layers. The slab's free faces can set its gap. The melt's height is fixed by an assumed volume for each oxide, which the added thickness mostly repeats.", "note": "This is one small glass. Its step scatters from glass to glass by 0.6 to 1.2 V, depending on the layer, so only the mean of many is a prediction. A state's shares are as our DFT code divides it among the atoms, and another division would give other shares.", "caution": "Some of these results are doubtful; see the notes after them.", "zero_of_the_shifts": "The blank only adds HfO₂ to HfO₂, which should shift nothing, yet its vacuum step lies 0.26 ± 0.05 V from that of the stack with no layer, for an unknown cause. So the zero of these shifts is unsure by about that much, and those from the blank were mostly more negative than the measured ones.", "threshold_shift_of_all_cells_V": {"mean": -0.321, "standard_error": 0.068, "cells": 128, "mean_from_the_stack_with_no_layer": -0.056}, "r2SCAN": {"vacuum_step_hafnia_less_silica_eV": -1.454, "slab_gap_eV": 3.951, "highest_filled_state_shares": {"O": 0.95, "Si": 0.0, "Hf": 0.05, "Y": 0.0, "Dy": 0.0}, "lowest_empty_state_shares": {"O": 0.39, "Si": 0.0, "Hf": 0.61, "Y": 0.0, "Dy": 0.0}, "threshold_shift_V": -0.221, "largest_force_left_eV_per_angstrom": 0.266, "dopants": {"Dy": {"effective_coordination_number": 5.37, "oxygen_bond_angstrom": 2.249, "share_of_its_oxygens_on_Si": 0.39, "share_of_its_oxygens_on_Hf": 0.61}, "Y": {"effective_coordination_number": 5.05, "oxygen_bond_angstrom": 2.221, "share_of_its_oxygens_on_Si": 0.18, "share_of_its_oxygens_on_Hf": 0.73}}, "Si_O_Si_bridges": 42, "oxygens_on_one_Si": 12, "O_O_bonds": 0}, "structure_from_the_learned_potentials": {"cell_angstrom": [10.5, 10.5, 30.0], "elements": "O O O Si O O O Si Si Si O O O O Si O O O O O O O O O O Si Si O O O Si Si O Si O O Si O O O Si Si Si O Si O O Si O O O O O O O O Si O Si O O Si Si O Si O Si Si O Si O O O Hf O O Hf O O Hf O O O Hf O O Hf Hf Hf O O Hf Hf O O O Hf Hf O O O O O O O Hf O Hf Hf Hf O O O O O O O Hf O O Hf O O Hf O Hf O O O Hf Hf O Hf O O O O O O O O Hf Hf O O O O O Y Dy Dy O Y Dy O O O O Dy O O O Dy Dy", "tags": "10011101101011011000001010011010111000100000101001110010001011000011011122122111111212222111221121222212211112121222111122112111111121211222212111111111111111111111", "positions_angstrom": [[6.662, 7.872, 14.635], [8.244, 7.063, 5.466], [1.873, 1.411, 7.285], [3.107, 5.269, 11.518], [4.139, 6.038, 12.423], [2.452, 6.196, 10.39], [1.326, 9.439, 7.554], [8.161, 5.348, 11.613], [9.842, 2.714, 9.882], [7.905, 9.722, 8.761], [5.721, 4.155, 14.29], [9.821, 8.393, 6.744], [7.646, 6.613, 12.545], [1.867, 4.696, 12.392], [4.308, 3.884, 6.674], [0.34, 3.182, 13.657], [6.036, 2.897, 9.949], [9.495, 9.501, 9.091], [7.973, 9.884, 5.55], [5.726, 4.216, 5.951], [7.394, 2.097, 5.818], [3.8, 10.243, 7.779], [9.717, 5.057, 12.035], [7.485, 3.846, 7.867], [7.718, 5.734, 10.042], [7.238, 3.66, 6.255], [0.405, 1.994, 7.034], [0.453, 2.844, 11.048], [7.382, 3.922, 11.922], [1.698, 5.361, 8.021], [6.423, 10.169, 11.518], [2.68, 9.256, 8.402], [3.851, 3.966, 10.867], [3.35, 10.219, 11.324], [8.512, 1.99, 10.483], [7.784, 0.582, 7.88], [1.443, 4.853, 6.49], [3.001, 4.612, 5.98], [6.606, 3.916, 16.844], [8.394, 4.509, 5.476], [8.338, 4.94, 8.725], [3.43, 1.327, 7.675], [1.965, 6.646, 8.96], [0.536, 7.417, 9.017], [7.804, 7.995, 13.464], [4.382, 4.26, 8.278], [9.525, 4.235, 9.54], [0.031, 8.687, 8.147], [7.431, 8.528, 7.723], [2.549, 9.804, 9.948], [3.364, 1.197, 11.944], [9.213, 8.34, 14.11], [0.649, 3.451, 6.398], [0.347, 5.81, 5.687], [7.166, 9.88, 10.139], [4.195, 2.248, 6.587], [9.213, 5.822, 6.002], [9.158, 5.789, 7.629], [6.762, 3.402, 15.309], [9.852, 1.128, 6.154], [1.917, 10.329, 14.634], [0.435, 3.963, 12.26], [8.248, 0.815, 6.327], [3.086, 7.684, 8.341], [8.273, 8.459, 6.307], [10.147, 2.132, 8.43], [3.111, 9.44, 13.975], [4.508, 3.278, 9.574], [3.798, 1.894, 9.147], [7.119, 2.549, 11.081], [2.763, 9.159, 12.43], [4.924, 9.741, 11.214], [9.108, 0.959, 22.258], [5.184, 9.796, 22.959], [2.114, 4.412, 18.846], [3.91, 2.653, 24.157], [5.383, 6.116, 22.646], [9.817, 5.742, 20.556], [9.401, 7.893, 21.761], [3.732, 4.071, 20.126], [4.644, 5.944, 20.351], [9.984, 7.658, 18.781], [2.46, 2.435, 20.366], [2.803, 7.678, 23.903], [1.72, 9.178, 16.84], [1.016, 4.329, 22.464], [5.277, 2.583, 22.616], [7.737, 0.916, 23.795], [0.346, 6.325, 22.446], [1.852, 0.763, 18.546], [10.118, 4.245, 18.485], [0.863, 9.324, 18.754], [2.563, 4.332, 23.766], [3.364, 9.633, 24.352], [8.864, 3.754, 22.014], [7.09, 6.91, 21.587], [10.445, 2.527, 22.723], [8.567, 0.29, 19.053], [5.983, 8.064, 23.448], [6.832, 5.904, 24.144], [3.77, 4.236, 22.121], [6.298, 4.302, 22.239], [2.035, 7.591, 18.689], [8.697, 9.437, 23.757], [1.109, 8.274, 22.994], [0.715, 6.007, 19.011], [7.537, 9.352, 19.91], [5.774, 9.24, 18.586], [1.017, 2.665, 18.891], [7.958, 7.538, 23.318], [4.41, 7.632, 18.407], [9.106, 2.586, 24.276], [6.309, 1.808, 15.164], [1.432, 2.662, 24.329], [1.534, 6.087, 24.207], [1.087, 0.67, 22.788], [7.509, 5.326, 19.371], [8.24, 7.253, 19.908], [9.418, 0.858, 15.058], [9.848, 10.242, 17.617], [10.195, 9.766, 22.195], [3.837, 7.706, 22.245], [10.131, 10.1, 20.218], [8.815, 3.929, 20.003], [6.121, 10.473, 24.534], [3.04, 7.543, 16.78], [4.78, 9.411, 16.673], [4.481, 3.943, 18.232], [7.0, 0.17, 17.621], [3.398, 7.676, 20.241], [10.016, 2.643, 15.306], [4.336, 5.967, 16.241], [7.87, 4.23, 23.642], [4.81, 9.412, 20.444], [6.4, 0.855, 22.23], [1.788, 6.418, 20.822], [4.464, 0.693, 18.455], [6.631, 2.668, 24.125], [9.262, 5.962, 23.654], [3.787, 0.857, 22.281], [3.988, 5.944, 24.165], [3.396, 0.645, 20.148], [2.663, 1.052, 23.927], [5.043, 2.505, 20.425], [7.195, 9.349, 12.687], [3.5, 2.428, 15.515], [7.912, 2.206, 19.255], [2.233, 9.476, 20.375], [2.883, 4.23, 16.625], [4.478, 2.104, 13.609], [6.379, 10.095, 15.402], [8.34, 3.618, 15.019], [10.456, 9.58, 15.416], [5.11, 6.343, 14.215], [0.997, 2.695, 16.749], [7.001, 7.628, 18.243], [10.332, 2.461, 20.432], [6.494, 1.295, 11.975], [3.059, 0.545, 16.564], [4.467, 10.397, 14.215], [1.662, 6.076, 16.767], [3.34, 8.002, 14.733], [5.829, 5.784, 18.031], [5.978, 2.292, 18.268]]}, "structure_after_r2SCAN": {"cell_angstrom": [10.5, 10.5, 30.0], "elements": "O O O Si O O O Si Si Si O O O O Si O O O O O O O O O O Si Si O O O Si Si O Si O O Si O O O Si Si Si O Si O O Si O O O O O O O O Si O Si O O Si Si O Si O Si Si O Si O O O Hf O O Hf O O Hf O O O Hf O O Hf Hf Hf O O Hf Hf O O O Hf Hf O O O O O O O Hf O Hf Hf Hf O O O O O O O Hf O O Hf O O Hf O Hf O O O Hf Hf O Hf O O O O O O O O Hf Hf O O O O O Y Dy Dy O Y Dy O O O O Dy O O O Dy Dy", "tags": "10011101101011011000001010011010111000100000101001110010001011000011011122122111111212222111221121222212211112121222111122112111111121211222212111111111111111111111", "positions_angstrom": [[6.026, 7.547, 14.516], [8.244, 7.063, 5.466], [1.873, 1.411, 7.285], [2.939, 5.178, 11.524], [3.991, 5.904, 12.444], [2.35, 6.174, 10.417], [1.326, 9.439, 7.554], [8.007, 5.241, 11.614], [9.758, 2.686, 9.875], [7.905, 9.722, 8.761], [5.039, 3.668, 14.37], [9.821, 8.393, 6.744], [7.365, 6.435, 12.508], [1.702, 4.594, 12.419], [4.308, 3.884, 6.674], [-0.021, 3.209, 13.736], [5.958, 2.933, 10.005], [9.495, 9.501, 9.091], [7.973, 9.884, 5.55], [5.726, 4.216, 5.951], [7.394, 2.097, 5.818], [3.8, 10.243, 7.779], [9.578, 5.058, 12.033], [7.485, 3.846, 7.867], [7.63, 5.638, 10.036], [7.238, 3.66, 6.255], [0.405, 1.994, 7.034], [0.276, 2.774, 11.131], [7.333, 3.782, 11.986], [1.698, 5.361, 8.021], [6.272, 10.055, 11.471], [2.68, 9.256, 8.402], [3.647, 3.904, 10.813], [3.15, 10.016, 11.363], [8.398, 1.958, 10.394], [7.784, 0.582, 7.88], [1.443, 4.853, 6.49], [3.001, 4.612, 5.98], [5.752, 3.484, 16.958], [8.394, 4.509, 5.476], [8.338, 4.94, 8.725], [3.43, 1.327, 7.675], [1.965, 6.646, 8.96], [0.536, 7.417, 9.017], [7.272, 7.746, 13.465], [4.382, 4.26, 8.278], [9.526, 4.226, 9.53], [0.031, 8.687, 8.147], [7.431, 8.528, 7.723], [2.426, 9.747, 9.932], [2.999, 0.942, 12.058], [8.571, 8.041, 14.333], [0.649, 3.451, 6.398], [0.347, 5.81, 5.687], [7.09, 9.777, 10.118], [4.195, 2.248, 6.587], [9.213, 5.822, 6.002], [9.158, 5.789, 7.629], [6.077, 2.996, 15.454], [9.852, 1.128, 6.154], [1.33, 9.776, 14.548], [0.234, 3.921, 12.309], [8.248, 0.815, 6.327], [3.086, 7.684, 8.341], [8.273, 8.459, 6.307], [10.147, 2.132, 8.43], [2.599, 8.96, 13.939], [4.45, 3.291, 9.581], [3.798, 1.894, 9.147], [7.025, 2.452, 11.095], [2.571, 8.824, 12.339], [4.748, 9.702, 11.172], [8.045, 0.242, 22.249], [4.122, 9.079, 22.949], [1.091, 3.765, 18.779], [2.848, 1.936, 24.147], [4.321, 5.4, 22.637], [8.81, 5.051, 20.576], [8.353, 7.179, 21.776], [2.639, 3.386, 20.115], [3.588, 5.26, 20.305], [9.002, 7.01, 18.79], [1.287, 1.787, 20.362], [1.741, 6.962, 23.893], [0.858, 8.596, 16.803], [-0.047, 3.612, 22.454], [4.215, 1.866, 22.607], [6.675, 0.2, 23.785], [-0.716, 5.609, 22.437], [0.998, 0.145, 18.464], [9.103, 3.59, 18.477], [-0.108, 8.675, 18.701], [1.501, 3.615, 23.756], [2.302, 8.917, 24.342], [7.845, 3.012, 21.978], [6.034, 6.23, 21.574], [9.383, 1.81, 22.714], [7.69, -0.148, 19.233], [4.92, 7.348, 23.438], [5.77, 5.187, 24.134], [2.707, 3.52, 22.111], [5.236, 3.585, 22.23], [1.033, 6.862, 18.609], [7.635, 8.721, 23.747], [0.047, 7.557, 22.984], [-0.312, 5.34, 19.059], [6.645, 8.797, 19.972], [4.891, 8.685, 18.69], [-0.006, 1.96, 18.756], [6.896, 6.821, 23.308], [3.42, 7.132, 18.415], [8.044, 1.869, 24.266], [5.705, 1.369, 15.377], [0.37, 1.945, 24.319], [0.472, 5.371, 24.198], [0.025, -0.046, 22.778], [6.531, 4.731, 19.413], [7.259, 6.646, 19.934], [8.869, 0.669, 14.756], [8.968, 9.861, 17.691], [9.132, 9.05, 22.185], [2.775, 6.99, 22.235], [9.213, 9.337, 20.24], [7.754, 3.276, 19.956], [5.059, 9.756, 24.524], [2.096, 6.895, 16.707], [4.102, 8.84, 16.694], [3.506, 3.31, 18.278], [6.166, -0.376, 17.738], [2.386, 7.046, 20.207], [9.363, 2.439, 15.143], [3.494, 5.401, 16.302], [6.807, 3.513, 23.632], [3.832, 8.754, 20.542], [5.338, 0.138, 22.22], [0.76, 5.745, 20.815], [3.585, -0.006, 18.511], [5.569, 1.952, 24.115], [8.2, 5.246, 23.644], [2.725, 0.14, 22.271], [2.926, 5.228, 24.156], [2.415, 0.05, 20.131], [1.6, 0.336, 23.917], [3.872, 1.772, 20.435], [6.86, 9.14, 12.672], [2.859, 1.799, 15.738], [6.654, 1.657, 19.39], [1.273, 8.818, 20.261], [2.013, 3.63, 16.619], [3.905, 1.674, 13.857], [5.73, 9.586, 15.558], [7.63, 3.333, 15.159], [9.786, 9.39, 15.364], [4.53, 5.939, 14.41], [0.146, 2.176, 16.669], [6.03, 7.027, 18.316], [9.068, 1.481, 20.064], [6.421, 1.154, 11.916], [2.368, -0.165, 16.592], [3.892, 9.948, 14.343], [0.813, 5.454, 16.506], [2.704, 7.506, 14.708], [4.783, 5.209, 18.205], [4.992, 1.68, 18.101]]}, "notes_on_the_results": {"known_limit": "Where our DFT code holds a lanthanide's 4f shell in the core, it uses pslibrary's PAW files with an added f projector. That projector was set by agreement with VASP, so a repeat in VASP isn't wholly independent. "}, "run_times": ["melt and quench of 2 cells with the learned potential PET-MAD, 64 runs (164 atoms): 2,912 to 4,964 s each on 4 vCPUs (AMD EPYC, Intel Xeon).", "r²SCAN relaxation in our DFT code, 128 runs (164 atoms): 131 to 1,145 s each on 16 vCPUs (AMD EPYC, Intel Xeon).", "HSE06 single point in our DFT code, 4 runs (164 atoms): 548 to 1,209 s each on 16 vCPUs (AMD EPYC, Intel Xeon)."]}